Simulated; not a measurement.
{"formula": "SrCaMgSi2O7", "space_group": "P2_1", "property": "refractive index and optical absorption", "method": {"name": "r²SCAN by independent particles, moved to HSE06's gap, without excitons, local fields, phonons or spin–orbit coupling", "program": "dft", "known_error": "In our tests on 54 crystals with direct gaps over 1.2 eV, it missed the refractive index measured below the gap by 3% on average, while Abbe numbers were about a quarter too high, and absorption near the edge was often only half the measured."}, "notes": ["The onsets share the error of HSE06's gap. In our tests on 19 crystals other than halides to which it gave over 6 eV, HSE06 missed the measured gap, mostly an edge of absorption, by 0.65 eV on average, and was usually too narrow.", "The remaining notes are on the crystal's structure and ground state.", "The gap in r²SCAN is typically 20 to 30% too narrow, by our tests."], "structure": {"cell": {"a": 5.075, "b": 7.948, "c": 7.895, "beta": 91.08}, "sites": [["Sr", "2a", 0.0132, 0, 0.0874], ["Ca", "2a", -0.005, 0.6573, 0.4153], ["Mg", "2a", 0.4963, 0.8335, 0.7464], ["Si", "2a", 0.4296, 0.4766, 0.6015], ["Si", "2a", 0.4448, 0.1958, 0.8803], ["O", "2a", 0.2395, 0.696, 0.1216], ["O", "2a", 0.255, 0.9834, 0.3997], ["O", "2a", 0.2777, 0.4168, 0.429], ["O", "2a", 0.2941, 0.0247, 0.8207], ["O", "2a", 0.2835, 0.6486, 0.6606], ["O", "2a", 0.3112, 0.2546, 0.056], ["O", "2a", 0.3258, 0.3344, 0.7402]], "relaxed_in": "r²SCAN", "starting_structure": "a calculated one from the Materials Project"}, "values": {"refractive_index_at_long_wavelengths": 1.63, "electronic_permittivity": 2.66, "refractive_index_at_589_nm": 1.65, "refractive_index_at_589_nm_by_polarisation": {"along b": 1.64, "along c": 1.64, "perpendicular to the bc plane": 1.65}, "birefringence_at_long_wavelengths": 0.012, "birefringence_at_589_nm": 0.012, "abbe_number": 66, "onset_of_direct_absorption_at_1_per_μm_eV": 6.88, "onset_above_band_gap_eV": 0.57, "onset_of_direct_absorption_at_10_per_μm_eV": 7.55, "direct_absorption_at_589_nm_per_μm": 0, "efficiency_of_an_ideal_solar_cell_0.5_μm_thick_by_direct_absorption_percent": 0.0}, "ground_state": {"method": "r²SCAN", "program": "dft", "energy_above_hull_meV_per_atom": 11, "magnetic_order": "none"}, "notes_on_the_results": {"notes": ["Every transition is moved up by 1.07 eV, which makes the least direct gap 6.67 eV, as in HSE06. The band gap in HSE06 is 6.31 eV, and without phonons nothing is absorbed between the two.", "The transition across r²SCAN's least direct gap, at Γ, is weak: its Kane energy 2|p|²/m is 0.50 eV, as a mean over polarisations. That is summed over the 2 transitions within about 0.03 eV of the lowest. The first transition at that point whose mean Kane energy is 1 eV or more lies 0.28 eV higher.", "Some polarisation reaches 1 per μm at 6.84 eV, and at 7.05 eV all of them do, a spread of 0.21 eV. The first polarisation lies along b and the last along a, 90° apart.", "Up to 14 eV, the mean ε₂, smoothed, has a peak of 3.1 at 10.6 eV."]}, "run_times": {"this_property": ["HSE06 single point with band energies (24 atoms, 16 k-points, bands at 4 k-points): 34 s on 16 vCPUs (AMD EPYC).", "r²SCAN single point with independent-particle optics, 2 runs (24 atoms, 54 k-points): 51 s (1 k-point for the optics, 69 empty bands) and 15 min (95 empty bands) on 4 vCPUs (AMD EPYC).", "Together these used 71 vCPU-minutes."]}}